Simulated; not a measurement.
{"formula": "Gd4Si2O7S3", "space_group": "I4_1/amd", "property": "magnetic ground state among collinear orders", "method": {"name": "r²SCAN", "program": "dft", "known_error": "On compounds whose moments are Gd's in our tests, it told rightly whether a magnet has a net moment or is an antiferromagnet in 74 of 88, and gave a net moment to 14 of the 68 antiferromagnets. Its competing phases and elements may have used any of our builds. Put on one zero, their energies agreed within 0.13 meV per atom in nine of ten, but about one magnetic run in fifty ended in another state."}, "notes": ["The moments are spins alone, and a site's is that within a sphere whose radius is about 0.4 of its atom's shortest bond.", "A label such as Gd1 counts that element's sites, in the structure's order.", "The gap in r²SCAN is typically 20 to 30% too narrow, by our tests."], "caution": "Some of these results are doubtful; see the notes after them.", "structure": {"origin_choice": 2, "cell": {"a": 11.775, "c": 13.828}, "sites": [["Gd", "16g", 0.1717, 0.4217, 0.875], ["Gd", "16h", 0, 0.0135, 0.342], ["Si", "16h", 0, 0.1252, 0.0969], ["O", "8e", 0, 0.25, 0.1476], ["O", "16h", 0, 0.0198, 0.1744], ["O", "32i", 0.121, 0.1092, 0.0423], ["S", "4a", 0, 0.75, 0.125], ["S", "4b", 0, 0.25, 0.375], ["S", "16f", 0.3527, 0, 0]], "relaxed_in": "r²SCAN", "starting_structure": "a measured one from the Crystallography Open Database"}, "values": {"magnetic_order": "ferrimagnetic", "kind_of_order_is_decided_in_this_method": false, "net_moment_μB_per_formula_unit": 0.0, "site_moments_μB": {"Gd1": 6.9, "Gd2": -6.88, "S2": 0.04}, "list_of_orders": [{"order": "the ground state's order (spins opposed in all of the Gd1–Gd2 pairs at 3.78 Å, all at 5.55 Å, none of the Gd2–Gd2 pairs at 5.57 Å, none of the Gd1–Gd1 pairs at 5.63 Å and none at 5.72 Å)", "energy_meV_per_magnetic_atom": -2.3}, {"order": "spins opposed in 3/4 of the Gd1–Gd2 pairs at 3.78 Å, 1/4 at 5.55 Å, all of the Gd2–Gd2 pairs at 5.57 Å, all of the Gd1–Gd1 pairs at 5.63 Å and all at 5.72 Å", "energy_meV_per_magnetic_atom": -2.3}, {"order": "spins opposed in 3/4 of the Gd1–Gd2 pairs at 3.78 Å, 1/4 at 5.55 Å, all of the Gd2–Gd2 pairs at 5.57 Å, half of the Gd1–Gd1 pairs at 5.63 Å and all at 5.72 Å", "energy_meV_per_magnetic_atom": -2.3}, {"order": "parallel spins", "energy_meV_per_magnetic_atom": 0}]}, "ground_state": {"method": "r²SCAN", "program": "dft", "energy_above_hull_meV_per_atom": 0}, "notes_on_the_results": {"notes": ["By their coarse meshes of k-points, the list's energies can be several meV off.", "The magnetic order is undecided, since the lowest states are too close to rank with confidence. One of them has a net moment of 7.0 μB per formula unit, and the values are for another. Its opposed Gd moments are equal, as in an antiferromagnet, and it counts as ferrimagnetic only because no symmetry relates their sites. Spins are opposed in all of the Gd1–Gd2 pairs at 3.78 Å and in none of the Gd1–Gd1 pairs at 3.92 Å. The pairs that S bridges at over 140° are Gd–S–Gd at 5.55 Å (155°), all opposed; and Gd–S–Gd at 5.57 to 6.41 Å (144 to 180°), all parallel.", "This is the lowest state found from 79 collinear starts. The list's distances and energies, per Gd, are from rougher runs with fewer k-points, on the structure relaxed from parallel spins. With the full k-points, and relaxed only where that promised a gain, this state lies 2.3 meV per Gd below parallel spins. Relaxing this order promised next to no gain, so its structure is the one to which the parallel start relaxed. The list leaves out further states, from −2.3 up."]}}